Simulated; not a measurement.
{"material": "amorphous As₁₇Ge₁₁Si₁₀Se₆₂", "family": "infrared chalcogenide glasses", "design": {"base": "Se", "second": "As", "second_percent": 17, "third": "Si", "third_percent": 10, "fourth": "Ge", "fourth_percent": 11}, "nominal_atomic_percent": {"As": 17.0, "Ge": 11.0, "Se": 62.0, "Si": 10.0}, "method": "One cell of this glass, which learned potentials quenched from the melt and DFT then relaxed. One cell's values scatter about the glass's. The melts were cooled under a load, which was chosen to bring six trial glasses near their measured densities. So fast a quench leaves more disorder than a real glass has, and the composition may really crystallise or unmix. VASP then calculated the cells in r²SCAN+rVV10 at one k-point, without spin. A cell counts as relaxed if no force is over 0.15 eV/Å. A learned potential proposes how the ions follow a strain or a field, and directions in which it slides are pinned. That can leave one cell's modulus a fifth too high. The moduli are Voigt's averages, an upper bound. Neighbours are counted within 0.4 Å of the sum of their covalent radii but not across four-membered rings, and their means are over the atoms. The mean bond length averages each kind of bond's median. The formation energy is from the elements' crystals and molecules, whose runs had their own cutoff and k-meshes, with no correction. The electrons' responses are plain r²SCAN's. The spectrum is of independent electrons on a finer mesh, with the empty bands raised by HSE06's shift. Tauc's line is fitted where α is 100,000 to 400,000 per cm. The index is at 1550 nm, from that spectrum alone. The index leaves out the defects' absorption, below the Tauc gap or under 0.25 eV in r²SCAN. A nearly gapless cell's index can be a fifth from the others'.", "check_against_measurements": {"summary": "Against measurements on chalcogenide films and glasses, this method's mean error, and its root-mean-square error in a change, were: density 3% low and 4% (32 cases, and 1 with no value); Young's modulus 14% low and 20% (32 cases); index 7% high and 11% (18 cases); dielectric constant κ 4% high and 24% (8 cases, and 2 with no value); Tauc gap 22% low and 29% (27 cases). Over amorphous materials of all sorts, they were 1% high and 2% for 50 bond lengths, and 1% high and 13% for 53 coordination numbers. Between like materials the Tauc gap did no better than predicting no change. There were too few cases to judge dielectric constant κ. No formation energy or thermal conductivity was compared.", "properties": {"density": {"bar": "met", "least_change_taken_as_resolved": "10%"}, "Young's modulus": {"bar": "missed, with an error in a change of 20%, against a bar of 13% and 44% for predicting no change", "least_change_taken_as_resolved": "22%"}, "refractive index": {"bar": "missed, with an error in a change of 11%, against a bar of 3.5% and 22% for predicting no change", "least_change_taken_as_resolved": "13%"}, "mean bond length": {"bar": "missed, with an error in a change of 2.7% among films, against a bar of 2% and 22% for predicting no change", "least_change_taken_as_resolved": "4%"}, "mean coordination number": {"bar": "missed, with an error in a change of 13% (15% among films), against a bar of 10% and 69% for predicting no change", "least_change_taken_as_resolved": "17%"}}, "failed": {"Tauc gap, between like materials": "an error in a change of 29%, against a bar of 9% and 24% for predicting no change"}}, "atoms_in_the_cell": {"As": 16, "Ge": 11, "Se": 61, "Si": 10}, "density_g_per_cm3": 3.943, "youngs_modulus_gpa": 11.39, "mean_coordination": 2.592, "mean_bond_length_angstrom": 2.369, "formation_energy_ev_per_atom": -0.217, "bulk_modulus_gpa": 10.759, "shear_modulus_gpa": 4.303, "failures": [], "structure_from_the_learned_potential": {"cubic_cell_side_angstrom": 14.321, "positions_angstrom": {"As": [[11.519, 13.908, 6.526], [0.876, 3.557, 13.915], [8.24, 3.73, 4.352], [7.768, 12.251, 13.089], [11.234, 3.993, 10.11], [12.059, 12.191, 4.803], [13.418, 2.994, 6.35], [0.362, 10.24, 4.055], [7.047, 9.987, 8.641], [5.527, 7.116, 8.495], [11.94, 0.709, 10.881], [4.25, 8.068, 2.854], [3.794, 9.739, 0.978], [4.865, 3.07, 12.745], [5.576, 13.202, 5.513], [13.722, 0.113, 9.27]], "Ge": [[5.998, 1.261, 4.981], [3.648, 11.461, 2.736], [10.005, 6.062, 12.589], [9.249, 11.192, 6.759], [11.817, 8.215, 11.268], [11.593, 13.537, 1.446], [0.906, 6.064, 7.996], [2.825, 1.39, 6.063], [0.566, 11.491, 1.901], [3.863, 4.129, 8.625], [9.357, 7.806, 1.527]], "Se": [[0.48, 1.089, 5.884], [2.812, 3.539, 1.093], [3.62, 1.79, 8.267], [2.453, 6.732, 13.419], [0.559, 1.163, 14.025], [14.126, 3.996, 8.452], [11.319, 9.101, 1.128], [9.189, 5.707, 0.459], [6.109, 4.84, 8.815], [10.405, 3.833, 3.3], [0.617, 13.286, 11.021], [13.525, 9.783, 11.851], [2.69, 10.169, 4.577], [4.737, 13.546, 13.097], [13.109, 12.015, 0.383], [9.624, 12.433, 2.203], [14.284, 11.997, 5.589], [4.036, 2.498, 4.382], [12.875, 0.574, 2.904], [10.623, 1.814, 9.185], [12.577, 6.956, 3.222], [0.901, 7.079, 10.146], [1.152, 10.452, 8.529], [6.626, 2.026, 14.088], [6.516, 10.541, 11.836], [12.736, 2.883, 11.621], [2.735, 10.721, 12.072], [5.879, 5.235, 12.631], [3.239, 13.365, 5.948], [13.287, 3.97, 1.064], [2.991, 5.593, 6.994], [4.39, 7.924, 10.545], [0.21, 7.685, 6.364], [9.175, 13.51, 6.297], [12.378, 6.141, 12.302], [6.857, 2.107, 7.085], [9.019, 2.753, 6.415], [2.172, 13.196, 2.11], [12.166, 12.7, 8.518], [10.051, 11.498, 12.928], [9.164, 4.216, 11.399], [7.769, 7.715, 9.004], [5.765, 12.34, 3.245], [5.408, 6.372, 1.491], [8.149, 13.895, 11.399], [1.434, 9.603, 0.722], [9.565, 8.311, 11.935], [2.23, 6.778, 2.814], [2.752, 4.392, 10.735], [11.29, 5.831, 6.3], [11.08, 10.179, 5.671], [7.788, 9.519, 0.989], [7.242, 10.111, 6.198], [0.165, 4.324, 4.709], [12.091, 8.462, 8.918], [8.886, 7.309, 3.808], [5.723, 2.048, 10.7], [11.082, 0.966, 14.245], [4.141, 12.51, 9.417], [9.18, 10.965, 9.125], [7.595, 1.66, 3.296]], "Si": [[3.959, 6.083, 11.773], [3.271, 5.777, 1.052], [13.01, 1.733, 0.897], [14.133, 9.06, 9.759], [6.392, 0.635, 12.305], [4.656, 11.85, 11.562], [10.698, 5.962, 4.089], [13.283, 6.178, 5.226], [9.749, 10.688, 0.719], [2.082, 11.77, 10.15]]}}, "structure_relaxed_by_dft": {"cubic_cell_side_angstrom": 14.404, "positions_angstrom": {"As": [[11.646, 13.959, 6.493], [0.916, 3.605, 14.007], [8.289, 3.716, 4.384], [7.835, 12.291, 13.224], [11.25, 3.963, 10.162], [12.158, 12.19, 4.814], [13.509, 3.011, 6.423], [0.387, 10.304, 4.037], [7.046, 10.001, 8.629], [5.522, 7.157, 8.553], [11.973, 0.669, 10.917], [4.29, 8.146, 2.881], [3.829, 9.825, 0.98], [4.842, 3.11, 12.813], [5.575, 13.285, 5.544], [13.798, 0.103, 9.329]], "Ge": [[6.009, 1.275, 5.026], [3.66, 11.553, 2.726], [10.054, 6.075, 12.628], [9.29, 11.286, 6.761], [11.871, 8.259, 11.301], [11.69, 13.593, 1.439], [0.887, 6.121, 8.044], [2.837, 1.454, 6.103], [0.583, 11.578, 1.911], [3.851, 4.164, 8.673], [9.445, 7.824, 1.521]], "Se": [[0.505, 1.105, 5.911], [2.844, 3.629, 1.118], [3.597, 1.823, 8.325], [2.453, 6.8, 13.477], [0.606, 1.207, 14.107], [14.16, 4.083, 8.525], [11.416, 9.136, 1.162], [9.263, 5.734, 0.435], [6.108, 4.869, 8.792], [10.464, 3.81, 3.338], [0.567, 13.315, 11.082], [13.613, 9.787, 11.944], [2.733, 10.258, 4.57], [4.846, 13.585, 13.242], [13.206, 12.051, 0.383], [9.731, 12.487, 2.234], [14.351, 11.97, 5.678], [4.073, 2.563, 4.438], [12.975, 0.552, 2.903], [10.685, 1.771, 9.192], [12.664, 6.953, 3.248], [0.849, 7.114, 10.201], [1.227, 10.489, 8.626], [6.56, 2.084, 14.238], [6.611, 10.666, 11.82], [12.73, 2.856, 11.709], [2.788, 10.838, 12.182], [5.882, 5.271, 12.68], [3.242, 13.494, 5.957], [13.373, 3.964, 1.054], [2.963, 5.612, 7.035], [4.409, 7.964, 10.626], [0.172, 7.737, 6.41], [9.301, 13.622, 6.307], [12.422, 6.124, 12.247], [6.9, 2.089, 7.129], [9.058, 2.774, 6.467], [2.195, 13.289, 2.085], [12.251, 12.788, 8.528], [10.126, 11.542, 13.036], [9.18, 4.216, 11.47], [7.797, 7.74, 8.983], [5.78, 12.411, 3.252], [5.434, 6.459, 1.464], [8.293, 14.072, 11.699], [1.444, 9.677, 0.729], [9.622, 8.333, 11.998], [2.268, 6.858, 2.817], [2.774, 4.408, 10.807], [11.348, 5.822, 6.325], [11.105, 10.217, 5.691], [7.883, 9.57, 1.036], [7.288, 10.207, 6.182], [0.169, 4.345, 4.786], [12.142, 8.652, 8.962], [8.965, 7.31, 3.81], [5.744, 2.008, 10.811], [11.206, 0.935, 14.303], [4.154, 12.639, 9.516], [9.118, 11.094, 9.134], [7.634, 1.615, 3.353]], "Si": [[3.959, 6.127, 11.841], [3.299, 5.866, 1.03], [13.122, 1.722, 0.9], [14.212, 9.132, 9.827], [6.434, 0.669, 12.467], [4.715, 11.948, 11.643], [10.773, 5.955, 4.099], [13.349, 6.205, 5.274], [9.849, 10.734, 0.752], [2.107, 11.848, 10.246]]}}, "run_times": ["melt and quench on a learned NEP in LAMMPS, and an anneal on PET-MAD-S 1.6, 6 runs (98 to 102 atoms): 721 to 1,722 s each on 4 vCPUs (AMD EPYC, Intel Xeon).", "r²SCAN+rVV10 relaxation in VASP, 6 runs (98 to 102 atoms): 366 to 1,539 s each on 16 vCPUs (AMD EPYC, Intel Xeon).", "r²SCAN response to a field in VASP, 4 runs (98 to 102 atoms): 1,099 to 1,955 s each on 16 vCPUs (AMD EPYC, Intel Xeon).", "r²SCAN+rVV10 force constants in VASP, 4 runs (98 to 102 atoms): 401 to 888 s each on 16 vCPUs (AMD EPYC, Intel Xeon).", "r²SCAN+rVV10 elastic constants in VASP, 6 runs (98 to 102 atoms): 977 to 1,272 s each on 16 vCPUs (AMD EPYC, Intel Xeon).", "HSE06 levels in VASP, 4 runs (98 to 102 atoms): 158 to 225 s each on 16 vCPUs (AMD EPYC, Intel Xeon).", "r²SCAN optical spectrum in VASP, 4 runs (98 to 102 atoms): 585 to 1,016 s each on 16 vCPUs (AMD EPYC, Intel Xeon)."]}